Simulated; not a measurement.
{"title": "Selective deposition: the packing of a layer of Si(nBu)(OH)₃ [butyltrihydroxysilane] on amorphous SiO₂ with 4.1 OH per nm²", "series": [{"series": "Selective deposition: a layer of Si(nBu)(OH)₃ [butyltrihydroxysilane] on each surface", "what_changes": "the surface"}, {"series": "Selective deposition: a layer of each inhibitor on amorphous SiO₂ with 4.1 OH per nm²", "what_changes": "the inhibitor"}], "layer": "a layer of SiC₄H₁₁O₂ from Si(nBu)(OH)₃, held by Si–O bonds, in place of some of the face's H", "equation": "Si(nBu)(OH)₃ + H* → SiC₄H₁₁O₂* + H₂O", "notation": "A star marks what is bound to the surface.", "method": {"slab": "The slab was cut from a glass that the learned potential PET-MAD-S 1.6 quenched from the melt, and that r²SCAN+rVV10 relaxed to zero stress. Its lower part is held, and the cut bonds there are capped with H or OH. That potential chose which silanols to condense, and annealed the top, and r²SCAN+rVV10 then chose among several forms. For this record DFT relaxed all but the 34 held atoms of the slab's 101 (Si₂₉H₁₂O₆₀), in a periodic cell of 12.05 by 12.04 Å at 91° (1.45 nm²) that is 30 Å high.", "dft": "Plane-wave PAW DFT, with a cutoff of 540 eV (around which the plane waves fade out), the Γ point alone, Gaussian smearing of 0.01 eV and a dipole correction. Each gas is one molecule in a box, at the same cutoff. Structures were converged on r²SCAN+rVV10's own forces, nearly always to 0.04 eV/Å, and to 0.1 unless a doubt says otherwise, by our optimiser, in which a learned potential only chooses the next point. Each energy is then a single point with a search for lower electronic states, magnetic ones included. The values in HSE06-D3(BJ), optB88-vdW, rev-vdW-DF2 and ωB97M-V are such single points on r²SCAN+rVV10's structures, and not those methods' own minima or saddles.", "form": "Its form is the product of a first reaction on the clean face: exchange of its OH with the face's O–H. Our rule on r²SCAN+rVV10's rates picked it as the likeliest to last, of the forms that were calculated.", "search": "Molecules were added one at a time, from 404 starts in all, which the potential PET-MAD (PET-MAD-S 1.6, learned from r²SCAN without spin), with D3(BJ) added, relaxed and ranked. In that search each took the lowest site that was left, and the earlier ones kept theirs, though DFT may have preferred other sites at each coverage. The best were also annealed from 450 K with a second learned potential. At each listed coverage DFT took a few steps from the best few of each search, and relaxed the lowest. A lower packing may exist."}, "known_errors": ["This method's transition states missed our check against measurements: r²SCAN+rVV10 put 18 of 19, mostly of small molecules on silicon and metals, lower against the gas than experiments do, and was off by 0.38 eV on average (76% of their mean size, or 3.7 decades in a rate at 250 °C), and rev-vdW-DF2 by 0.30 eV (59%). A second check judged r²SCAN+rVV10's mean errors by pass marks that we fixed beforehand. Its measurements are mostly of small molecules, and its desorptions mostly of weakly bound ones, near 200 K. The 55 free-energy barriers to desorption from metals were 22% off, mostly too high, which passes, but is no better than guessing one value for all (rev-vdW-DF2 was 30% off, mostly too low, and misses). Without Au and Ag r²SCAN+rVV10's error is 32%, which would miss. The 31 on bare oxides and graphite were 18% off, which passes (rev-vdW-DF2 was 29% off, and misses). The 20 prefactors of desorption were 1.5 decades off, mostly too high, which only just passes, but is no better than guessing one value for all. The 16 free-energy barriers to a first reaction on metals were 26% off, mostly too low, which misses (rev-vdW-DF2 was 26% off, mostly too low, and misses). The 14 free-energy barriers to a layer's decomposition on metals were 51% off, mostly too high, which misses, and is no better than guessing one value for all (rev-vdW-DF2 was 50% off, and misses). The worst was four times too high, in a perfect layer that left its fragments no free site, and 3 more layers gave no value. The 10 chances that a precursor reacts at a collision were 4.2 decades off, too high in 8, which misses, and is no better than guessing one value for all (rev-vdW-DF2 was 4.0 decades off, too high in 8, and misses). About half of those references are our estimates from the dose that saturates a face, whereas the calculation is for its best site. The 12 chances that H₂ or CH₄ reacts at a collision with a metal were 1.6 decades off, too high in 12, which passes (rev-vdW-DF2 was 1.0 decades off, too high in 10, and passes). The 43 full layers' densities were 27% off, which misses. On metals the outcome was right for 42 of 43 molecules that react on heating, and 18 of 27 that leave whole, which misses. Another 5 of its slowest cases hadn't ended. No rate was checked for a precursor of Mo, Ru or Hf, on a native oxide, or for any precursor on a layer.", "Of 30 random early layers that were searched again, twice as hard and from another seed, 28 (nine on conductors) were compared in r²SCAN+rVV10, as the other two had since been given another form. The full layer's count changed in 10 (36%), by one molecule in seven and by two in three, so its density is rough. At the same coverage the mean energy of adding moved by 0.05 eV on average (4% of its mean size), either way. The first molecule's moved by over 0.1 eV in five, and by 0.69 eV (32%) at most.", "This is one patch of 1.5 nm² of one glass, whose sites differ from each other and from other patches'. It has strained small rings, and hollows about 5 Å deep.", "Every molecule takes one form, that of the first on the clean face, and counts only if it lies about as close to the face as that. Later reactions, such as further bonds to the face or cross-links, are left out, as are the barriers to adding each molecule. The cell holds a whole number of molecules, so the density comes in steps of 0.69 per nm². A real layer has disorder and gaps that so small a cell can't show.", "Energies are electronic ones, extrapolated to no smearing, with no zero-point, thermal or entropy terms and no spin–orbit coupling. They hold for this slab and coverage, and the slab's size wasn't varied for this case.", "These are calculated steps on ideal slabs, and no forecast of whether or where a film grows, even where the methods agree. A rule that we built on such steps called 22 of 50 published cases of selective deposition rightly (44%), where always saying “no selectivity” gets 25.", "The SiO₂ slab isn't in its lowest form. The values here count from the slab as it was prepared, unless they say otherwise."], "coverages": {"about": "An energy of adding is the equation's, for each molecule that was added since the row before, and is negative where that is favourable. Heights are those of each molecule's top atom above the clean face's four highest heavy atoms. The hidden share and the widest opening (a circle's diameter) are of the molecules' van der Waals spheres, seen from straight above. The spacing is the mean distance to the nearest molecule's foot. Charges are Bader's, for each molecule's largest fragment. All but the energies are r²SCAN+rVV10's.", "in_order": [{"molecules": 0, "per_nm2": 0.0, "protons_on_the_face": {"O–H": 6}, "dipole_e_Å": -0.49, "levels_from_the_vacuum_eV": {"highest_filled": -8.16, "lowest_empty": -1.93}}, {"molecules": 1, "per_nm2": 0.7, "energy_of_adding_eV": {"r²SCAN+rVV10": -1.05, "rev-vdW-DF2": -0.99, "optB88-vdW": -1.16, "HSE06-D3(BJ)": -1.14, "ωB97M-V": -1.03}, "bonds_to_the_face": {"Si–O": {"for_each_molecule": 1.0, "mean_Å": 1.62}}, "hydrogen_bonds": {"the face's O–H to its O": {"for_each_molecule": 2.0, "mean_Å": 1.83}, "its O–H to the face's O": {"for_each_molecule": 1.0, "mean_Å": 1.82}}, "heights_Å": [3.0], "spacing_Å": 12.0, "hidden_share": 0.29, "widest_opening_Å": 8.0, "charge_e": 0.88, "protons_on_the_face": {"O–H": 5}, "dipole_e_Å": -0.02, "levels_from_the_vacuum_eV": {"highest_filled": -7.35, "lowest_empty": -1.31}}, {"molecules": 2, "per_nm2": 1.4, "bonds_to_the_face": {"Si–O": {"for_each_molecule": 1.0, "mean_Å": 1.64}}, "hydrogen_bonds": {"the face's O–H to its O": {"for_each_molecule": 0.5, "mean_Å": 1.71}, "its O–H to the face's O": {"for_each_molecule": 1.0, "mean_Å": 2.03}}, "heights_Å": [2.0, 3.8], "spacing_Å": 7.7, "hidden_share": 0.53, "widest_opening_Å": 5.9, "charge_e": 0.87, "protons_on_the_face": {"O–H": 4}, "dipole_e_Å": -0.5, "levels_from_the_vacuum_eV": {"highest_filled": -7.41, "lowest_empty": -1.91}}, {"molecules": 3, "per_nm2": 2.1, "bonds_to_the_face": {"Si–O": {"for_each_molecule": 1.0, "mean_Å": 1.64}}, "hydrogen_bonds": {"the face's O–H to its O": {"for_each_molecule": 0.7, "mean_Å": 1.83}, "its O–H to the face's O": {"for_each_molecule": 0.3, "mean_Å": 2.14}}, "heights_Å": [3.5, 3.8, 5.2], "spacing_Å": 4.2, "hidden_share": 0.73, "widest_opening_Å": 3.2, "charge_e": 0.87, "protons_on_the_face": {"O–H": 3}, "dipole_e_Å": -0.46, "levels_from_the_vacuum_eV": {"highest_filled": -7.39, "lowest_empty": -1.95}}, {"molecules": 4, "per_nm2": 2.8, "is": "the full layer", "bonds_to_the_face": {"Si–O": {"for_each_molecule": 1.0, "mean_Å": 1.65}}, "hydrogen_bonds": {"its O–H to the face's O": {"for_each_molecule": 0.5, "mean_Å": 2.04}}, "heights_Å": [3.8, 4.4, 5.3, 5.7], "spacing_Å": 4.2, "hidden_share": 0.89, "widest_opening_Å": 2.5, "charge_e": 0.86, "protons_on_the_face": {"O–H": 2}, "dipole_e_Å": -0.55, "levels_from_the_vacuum_eV": {"highest_filled": -7.01, "lowest_empty": -1.97}}, {"molecules": 5, "per_nm2": 3.4, "is": "one more than the full layer", "bonds_to_the_face": {"Si–O": {"for_each_molecule": 1.0, "mean_Å": 1.65}}, "hydrogen_bonds": {"its O–H to the face's O": {"for_each_molecule": 0.4, "mean_Å": 1.87}}, "heights_Å": [5.1, 5.7, 6.1, 6.5, 6.8], "spacing_Å": 4.3, "hidden_share": 0.92, "widest_opening_Å": 2.3, "charge_e": 0.86, "protons_on_the_face": {"O–H": 1}, "dipole_e_Å": -0.57, "levels_from_the_vacuum_eV": {"highest_filled": -7.27, "lowest_empty": -1.99}}]}, "full_layer": {"criterion": "By our own criterion the layer is full once further molecules would each gain over 0.5 eV less than the first, on average. That is the least limit that we use.", "molecules": 4, "per_nm2": 2.8, "count_by_each_method_among_the_listed_coverages": {"r²SCAN+rVV10": 4, "rev-vdW-DF2": 4, "optB88-vdW": 4, "HSE06-D3(BJ)": 4, "ωB97M-V": 4}}, "values": [{"quantity": "the energy of adding the first molecule", "eV": {"r²SCAN+rVV10": -1.05, "rev-vdW-DF2": -0.99, "optB88-vdW": -1.16, "HSE06-D3(BJ)": -1.14, "ωB97M-V": -1.03}, "agreement": "The slab's 5 methods with dispersion agree on the sign, and span 0.17 eV, or 16% of r²SCAN+rVV10's value."}, {"quantity": "the mean energy of adding a molecule, up to the full layer", "eV": {"r²SCAN+rVV10": -0.83, "rev-vdW-DF2": -0.76, "optB88-vdW": -1.0, "HSE06-D3(BJ)": -0.91, "ωB97M-V": -0.89}, "agreement": "The slab's 5 methods with dispersion agree on the sign, and span 0.24 eV, or 29% of r²SCAN+rVV10's value."}], "structure": {"about": "The full layer as r²SCAN+rVV10 relaxed it, in Å, without the hydrogens on carbon. The vacuum lies along +z.", "cell_in_the_plane": [[12.05, 0.0], [-0.18, 12.04]], "molecules": ["Si 12.45 1.48 16.50; C 13.88 -2.80 19.33; C 14.41 -1.71 18.40; C 13.29 -0.80 17.90; C 13.80 0.35 17.02; O 11.87 2.25 17.80; H 11.00 2.70 17.73; O 13.08 2.52 15.37; H 12.45 3.00 14.82", "Si 5.65 6.33 15.90; C 6.30 8.90 20.60; C 5.81 9.01 19.17; C 6.07 7.74 18.36; C 5.59 7.87 16.91; O 5.09 5.05 16.75; H 4.14 4.83 16.68; O 4.86 6.50 14.48; H 3.90 6.64 14.51", "Si 7.97 2.99 17.69; C 9.45 -2.12 18.16; C 9.07 -0.88 18.96; C 8.62 0.26 18.05; C 8.13 1.51 18.78; O 7.10 4.17 18.37; H 6.30 4.46 17.89; O 9.52 3.48 17.35; H 9.62 3.84 16.45", "Si 13.26 5.66 16.97; C 9.34 6.32 20.58; C 10.71 5.71 20.34; C 11.25 6.03 18.94; C 12.62 5.39 18.68; O 14.07 7.09 16.82; H 13.88 7.77 17.47; O 14.40 4.61 16.44; H 14.06 3.79 16.03"], "atoms_of_the_face_that_they_are_bonded_to": "O 11.22 0.69 15.76; O 7.21 5.95 15.55; O 7.29 2.66 16.22; O 11.97 5.58 15.92"}, "run_times": ["search for a layer's packing with the learned potential PET-MAD and D3(BJ), 6 runs (119 to 209 atoms): 346 to 902 s each on 32 vCPUs (AMD EPYC).", "r²SCAN+rVV10 relaxation, with the learned potential PET-MAD choosing the steps, 3 runs (101 to 152 atoms): 21 to 94 s each on 16 vCPUs (AMD EPYC).", "r²SCAN+rVV10 single point, with a search for lower electronic states, 8 runs (101 to 186 atoms): 48 to 145 s each on 16 vCPUs (AMD EPYC, Intel Xeon).", "anneals by molecular dynamics, and relaxations with a learned potential, and not DFT, 5 runs (118 to 186 atoms): 168 to 277 s each on one shared H100.", "r²SCAN+rVV10 start of a relaxation, with the learned potential PET-MAD choosing the steps, 25 runs (118 to 186 atoms): 26 to 434 s each on 16 vCPUs (AMD EPYC, Intel Xeon).", "r²SCAN+rVV10 relaxation of a molecule in the DFT code, with the learned potential PET-MAD choosing the steps, 2 runs (3 to 20 atoms): 22 to 125 s each on 8 vCPUs (AMD EPYC, Intel Xeon).", "r²SCAN+rVV10 single point of a molecule in the DFT code, with a search for lower electronic states, 2 runs (3 to 20 atoms): 53 to 71 s each on 8 vCPUs (AMD EPYC, Intel Xeon).", "search for a layer's weakest molecule with the learned potential PET-MAD and D3(BJ) (173 atoms): 219 s on 16 vCPUs (AMD EPYC).", "rev-vdW-DF2 single point, with a search for lower electronic states, 7 runs (101 to 186 atoms): 34 to 109 s each on 16 vCPUs (AMD EPYC, Intel Xeon).", "optB88-vdW single point, with a search for lower electronic states, 7 runs (101 to 186 atoms): 45 to 186 s each on 16 vCPUs (AMD EPYC, Intel Xeon).", "HSE06-D3(BJ) single point, with a search for lower electronic states (101 atoms): 19 s on one H200.", "ωB97M-V single point, with a search for lower electronic states (101 atoms): 29 s on one H200.", "HSE06-D3(BJ) single point, with a search for lower electronic states, 6 runs (118 to 186 atoms): 186 to 477 s each on 16 vCPUs (AMD EPYC, Intel Xeon).", "ωB97M-V single point, with a search for lower electronic states, 6 runs (118 to 186 atoms): 493 to 1,333 s each on 16 vCPUs (AMD EPYC, Intel Xeon).", "rev-vdW-DF2 single point of a molecule in the DFT code, with a search for lower electronic states, 2 runs (3 to 20 atoms): 62 to 74 s each on 8 vCPUs (Intel Xeon).", "optB88-vdW single point of a molecule in the DFT code, with a search for lower electronic states, 2 runs (3 to 20 atoms): 60 to 75 s each on 8 vCPUs (Intel Xeon).", "HSE06-D3(BJ) single point of a molecule in the DFT code, with a search for lower electronic states (20 atoms): 31 s on 16 vCPUs (AMD EPYC).", "ωB97M-V single point of a molecule in the DFT code, with a search for lower electronic states (20 atoms): 107 s on 16 vCPUs (Intel Xeon).", "HSE06-D3(BJ) single point of a molecule in the DFT code, with a search for lower electronic states (3 atoms): 17 s on 8 vCPUs (AMD EPYC).", "ωB97M-V single point of a molecule in the DFT code, with a search for lower electronic states (3 atoms): 45 s on 8 vCPUs (AMD EPYC)."]}